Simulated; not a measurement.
{"formula": "FeSn3", "space_group": "Cmce", "property": "magnetic ground state among collinear orders", "method": {"name": "r²SCAN", "program": "dft", "known_error": "On metals of V to Ni other than oxides and halides in our tests, it told rightly whether a magnet has a net moment or is an antiferromagnet in 82 of 96, made strong magnets' net moments 14% too large on average, and gave moments to 13 of 22 that have no magnetic order. Its competing phases and elements may have used any of our builds. Put on one zero, their energies agreed within 0.13 meV per atom in nine of ten, but about one magnetic run in fifty ended in another state."}, "notes": ["The moments are spins alone, and a site's is that within a sphere whose radius is about 0.4 of its atom's shortest bond.", "A label such as Sn1 counts that element's sites, in the structure's order.", "The values with spin–orbit coupling rest on a further run, with no atom moved and the spins started along c. All the others leave it out.", "Moments that are too large can reverse the polarisation's sign, as they do in iron.", "r²SCAN puts the magnetic metals Cr, Fe and Co too low in energy beside many of their compounds, so one that has been made can seem unstable, most of all where that element is among its competing phases. r²SCAN puts grey tin, the reference for Sn, about 0.1 eV per atom too far below white tin, the metal (against the real difference in Mehl et al., arXiv:2010.07168). So a metal's formation energy can be about 0.1 eV too high for each Sn atom, as our fit to measured intermetallics also finds, with a wide scatter. That changes its energy above the hull only where elemental Sn is a competing phase.", "In our tests r²SCAN made most magnetic metals' net moments too large, a few by over half. A weak moment can be several times too large, and even a large one may not be real."], "caution": "Some of these results are doubtful; see the notes after them.", "structure": {"cell": {"a": 17.65, "b": 6.434, "c": 6.437}, "sites": [["Fe", "8d", 0.0721, 0, 0], ["Sn", "8f", 0, 0.1571, 0.343], ["Sn", "16g", 0.1646, 0.238, 0.7358]], "relaxed_in": "r²SCAN", "starting_structure": "a calculated one from the Open Quantum Materials Database"}, "values": {"magnetic_order": "ferromagnetic", "kind_of_order_is_decided_in_this_method": true, "net_moment_μB_per_formula_unit": 2.25, "magnetisation_T": 0.29, "site_moments_μB": {"Fe": 2.48, "Sn1": -0.05}, "spin_polarisation_at_fermi_level_percent": -7, "with_spin_orbit": {"sizes_of_spin_moments_μB": {"Fe": 2.46}, "net_spin_moment_μB_per_formula_unit": 2.19}, "without_it_on_the_same_k_points": {"sizes_of_spin_moments_μB": {"Fe": 2.46}, "net_spin_moment_μB_per_formula_unit": 2.18}, "list_of_orders": [{"order": "parallel spins", "energy_meV_per_magnetic_atom": 0}, {"order": "spins opposed in none of the Fe–Fe pairs at 2.55 Å, none at 4.55 Å, none at 6.43 Å and all at 7.05 Å", "energy_meV_per_magnetic_atom": 6.4}, {"order": "spins opposed in none of the Fe–Fe pairs at 2.55 Å, half at 4.55 Å, all at 6.43 Å and half at 7.05 Å", "energy_meV_per_magnetic_atom": 16.4}, {"order": "spins opposed in none of the Fe–Fe pairs at 2.55 Å, half at 4.55 Å, none at 6.43 Å and 3/4 at 7.05 Å", "energy_meV_per_magnetic_atom": 31}, {"order": "spins opposed in all of the Fe–Fe pairs at 2.55 Å, all at 4.55 Å, none at 6.43 Å and half at 7.05 Å", "energy_meV_per_magnetic_atom": 125}]}, "ground_state": {"method": "r²SCAN", "program": "dft", "energy_above_hull_meV_per_atom": 160}, "notes_on_the_results": {"notes": ["By their coarse meshes of k-points, the list's energies can be several meV off.", "The polarisation is averaged over about 0.1 eV, and is negative since it favours the minority spin.", "The crystal's relaxation moved far from the starting structure.", "This is the lowest state found from 16 collinear starts. The list's distances and energies, per Fe, are from rougher runs with fewer k-points, on the structure relaxed from parallel spins. With the two compared states relaxed and with the full k-points, the best other state lies 5.3 meV per Fe higher. The list leaves out further states, from +32 up."]}}